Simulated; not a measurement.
{"material": "amorphous SiO₂/largely crystalline HfO₂ with an oxide layer of 50% Nb and 50% P", "family": "dipole layers between amorphous silica and largely crystalline hafnia", "design": {"dopant": "P", "codopant": "Nb", "share": 50}, "added_cations_1e14_per_cm2": {"Nb": 3.63, "P": 3.63}, "method": "Learned potentials made this structure. NEP89 quenched the two films, and PET-MAD relaxed them, and then, with every mass set to 25 u, melted the middle of the stack at 5000 K, held it at 3200 K for 4.5 ps, cooled it to 1400 K in 9 ps and then to 100 K, and relaxed it. r²SCAN at 500 eV (PAW, Γ point, dipole correction) then relaxed it for up to 12 steps, towards 0.12 eV/Å. Atoms tagged 0 stayed where the potentials put them, and those tagged 2 moved as one body. The undoped stacks' and crystalline oxides' values were calculated beforehand in the DFT code, with the same PAW files. A threshold shift is the vacuum step of a blank, which is the same stack with a layer of HfO₂, less this stack's. In trials with P alone, no chain of bonds joined the silica to the hafnia in 3 of 16 cells. The shift of such a cell is that of two separate faces with the oxide between them, and not of a bonded gate stack.", "check_against_measurements": "This method missed its check: for six elements, differences between mean shifts were 0.32 V off, where 0.25 was allowed and predicting no change gives 0.44. That supports a large change's direction, and not its size. The other quantities are unchecked. No measured shift was compared for Nb. No measured shift was compared for P.", "limits": "There is no silicon channel, gate metal or fixed charge, and the layer was put at the interface by hand. The potentials have no explicit long-range electrostatics. PET-MAD's energies favour large dipoles more than r²SCAN's do, so it probably exaggerates differences between layers. The slab's free faces can set its gap. The melt's height is fixed by an assumed volume for each oxide, which the added thickness mostly repeats.", "note": "This is one small glass. Its step scatters from glass to glass by 0.6 to 1.2 V, depending on the layer, so only the mean of many is a prediction. A state's shares are as the DFT code divides it among the atoms, and another division would give other shares.", "zero_of_the_shifts": "The blank only adds HfO₂ to HfO₂, which should shift nothing, yet its vacuum step lies 0.26 ± 0.05 V from that of the stack with no layer, for an unknown cause. So the zero of these shifts is unsure by about that much, and those from the blank were mostly more negative than the measured ones.", "threshold_shift_of_all_cells_V": {"mean": -0.368, "standard_error": 0.099, "cells": 125, "mean_from_the_stack_with_no_layer": -0.098}, "r2SCAN": {"vacuum_step_hafnia_less_silica_eV": 1.435, "slab_gap_eV": 2.615, "highest_filled_state_shares": {"Si": 0.0, "O": 0.95, "Hf": 0.05, "P": 0.0, "Nb": 0.0}, "lowest_empty_state_shares": {"Si": 0.33, "O": 0.66, "Hf": 0.0, "P": 0.0, "Nb": 0.01}, "threshold_shift_V": -3.229, "largest_force_left_eV_per_angstrom": 0.056, "dopants": {"Nb": {"effective_coordination_number": 4.33, "oxygen_bond_angstrom": 1.883, "share_of_its_oxygens_on_Si": 0.25, "share_of_its_oxygens_on_Hf": 0.38}, "P": {"effective_coordination_number": 3.98, "oxygen_bond_angstrom": 1.537, "share_of_its_oxygens_on_Si": 0.12, "share_of_its_oxygens_on_Hf": 0.75}}, "Si_O_Si_bridges": 43, "oxygens_on_one_Si": 9, "O_O_bonds": 0}, "structure_from_the_learned_potentials": {"cell_angstrom": [10.5, 10.5, 30.0], "elements": "Si O O Si O O Si O O O O O O O O O O O Si Si O Si O O O O Si Si O O Si O O Si Si O Si O Si Si O O O O Si Si O O O O O O O Si Si O O O Si Si Si O O Si O O O Si O O O Si O O O O Hf O O O O Hf O O O O Hf O O O O O O Hf O Hf O O Hf O O O O Hf Hf Hf Hf Hf O Hf Hf Hf Hf O Hf Hf Hf O Hf O O O O Hf O Hf O O O O O O O O O O Hf O O Hf O Hf O O O P Nb O O O P O O O O O O O Nb O O O P O O P O O Nb O Nb O", "tags": "0010011010001101100100001001101110110010011110000110110111001001011101011112112111121122221212222122122211212111212211221112211122121222112221121111111111111111111111111111", "positions_angstrom": [[9.808, 4.388, 5.99], [6.827, 3.411, 7.784], [9.578, 6.923, 12.053], [0.954, 9.727, 6.438], [6.502, 7.398, 5.442], [1.104, 5.876, 14.504], [2.946, 4.433, 9.063], [2.878, 5.903, 8.346], [8.618, 7.541, 9.729], [0.759, 0.532, 5.452], [5.803, 4.938, 5.994], [9.678, 7.114, 7.446], [4.534, 5.954, 12.013], [4.326, 1.504, 11.824], [9.866, 4.404, 7.605], [5.063, 6.817, 9.703], [9.601, 1.216, 11.914], [4.779, 7.23, 7.279], [6.358, 0.833, 6.426], [8.505, 0.284, 11.156], [8.28, 4.0, 5.596], [10.03, 7.358, 5.882], [0.396, 3.266, 5.497], [7.738, 0.859, 7.324], [6.193, 4.59, 10.242], [0.888, 8.255, 5.756], [6.811, 3.658, 6.188], [0.257, 8.846, 16.454], [2.682, 10.01, 11.391], [4.859, 0.7, 7.142], [0.053, 3.384, 8.623], [3.063, 4.426, 13.392], [5.864, 2.672, 17.43], [3.263, 0.778, 7.576], [5.824, 3.482, 9.097], [3.0, 4.373, 10.652], [3.914, 7.117, 8.622], [10.159, 9.804, 7.46], [5.571, 0.981, 10.91], [6.037, 6.415, 6.637], [4.265, 3.652, 8.603], [10.438, 3.762, 12.459], [5.88, 2.005, 9.704], [1.603, 3.647, 8.594], [3.053, 5.265, 12.006], [0.844, 1.93, 6.302], [7.196, 6.24, 7.796], [6.655, 10.052, 5.444], [10.175, 5.834, 5.316], [1.625, 1.934, 11.497], [8.282, 2.894, 15.854], [2.39, 1.992, 6.865], [3.197, 8.463, 9.19], [2.795, 0.974, 12.159], [7.415, 8.677, 5.839], [8.486, 9.241, 11.625], [10.034, 2.951, 10.034], [3.122, 0.68, 9.166], [9.21, 0.554, 7.971], [8.287, 7.394, 8.214], [0.095, 2.44, 11.554], [6.299, 2.237, 5.581], [8.869, 8.301, 5.194], [3.518, 9.816, 10.025], [10.222, 1.77, 7.502], [7.41, 0.302, 16.168], [7.036, 0.824, 11.57], [5.731, 6.022, 10.93], [7.6, 8.695, 7.481], [8.949, 0.415, 9.551], [2.43, 9.941, 7.106], [8.361, 7.656, 11.318], [6.325, 2.757, 20.863], [9.736, 0.002, 20.976], [0.645, 6.051, 18.874], [6.255, 9.01, 24.794], [9.672, 4.377, 19.355], [7.392, 0.671, 18.844], [2.757, 9.013, 24.796], [2.292, 0.015, 21.114], [3.369, 2.744, 18.323], [2.322, 0.008, 15.499], [8.216, 5.724, 19.286], [4.502, 6.608, 22.792], [1.906, 5.413, 16.872], [6.491, 5.266, 16.526], [4.5, 2.61, 24.368], [9.753, 6.572, 24.753], [1.004, 9.332, 22.983], [2.753, 3.758, 24.806], [4.314, 9.098, 18.262], [6.251, 1.317, 24.739], [0.898, 3.226, 18.552], [2.754, 10.447, 23.262], [0.996, 1.362, 22.783], [6.256, 10.448, 23.266], [4.499, 1.357, 22.782], [5.959, 7.904, 20.262], [9.755, 10.452, 23.269], [9.755, 9.015, 24.801], [10.078, 5.349, 21.113], [4.504, 9.33, 22.977], [8.004, 1.361, 22.787], [4.505, 7.864, 24.373], [2.652, 9.666, 19.3], [7.866, 1.673, 20.642], [1.001, 2.61, 24.373], [4.912, 4.516, 17.593], [6.248, 3.758, 24.796], [1.15, 6.811, 20.754], [7.727, 6.916, 20.705], [1.08, 1.735, 20.796], [8.006, 7.864, 24.373], [9.754, 7.919, 21.372], [6.252, 5.198, 23.272], [2.752, 5.199, 23.278], [4.488, 6.328, 20.367], [9.75, 2.665, 20.724], [1.004, 7.866, 24.378], [9.752, 1.319, 24.743], [4.01, 6.743, 15.303], [1.492, 9.48, 17.323], [4.645, 4.41, 19.597], [9.754, 5.202, 23.279], [8.007, 6.61, 22.791], [4.972, 8.031, 16.662], [0.544, 8.829, 19.598], [6.606, 0.045, 21.182], [8.004, 4.084, 22.986], [8.008, 9.333, 22.98], [2.694, 5.578, 21.157], [2.754, 6.571, 24.749], [6.243, 5.627, 21.225], [2.75, 1.316, 24.734], [1.003, 4.085, 22.991], [6.257, 6.568, 24.743], [5.988, 9.768, 19.446], [1.636, 1.014, 18.891], [4.499, 4.081, 22.981], [8.002, 2.612, 24.373], [9.751, 3.761, 24.805], [4.403, 2.482, 20.401], [2.596, 2.85, 21.077], [1.0, 6.613, 22.795], [4.402, 0.583, 19.663], [1.957, 2.275, 17.993], [7.607, 4.566, 15.158], [3.918, 9.444, 15.718], [9.005, 5.508, 14.22], [0.698, 9.408, 15.014], [7.595, 9.298, 16.399], [2.549, 0.834, 13.718], [9.126, 9.138, 16.683], [6.907, 8.417, 15.375], [6.529, 4.128, 13.9], [9.873, 4.94, 17.164], [5.112, 10.013, 10.321], [6.955, 6.874, 11.572], [0.01, 5.603, 13.053], [0.22, 7.24, 16.672], [6.753, 8.865, 17.645], [8.419, 8.792, 19.619], [0.534, 5.883, 17.323], [2.882, 7.846, 20.174], [1.665, 6.085, 11.967], [9.725, 9.073, 20.345], [8.334, 2.947, 18.703], [3.83, 4.013, 15.997], [2.926, 5.307, 15.09], [4.624, 6.489, 18.107], [7.502, 1.98, 17.324], [1.854, 1.78, 16.545]]}, "structure_after_r2SCAN": {"cell_angstrom": [10.5, 10.5, 30.0], "elements": "Si O O Si O O Si O O O O O O O O O O O Si Si O Si O O O O Si Si O O Si O O Si Si O Si O Si Si O O O O Si Si O O O O O O O Si Si O O O Si Si Si O O Si O O O Si O O O Si O O O O Hf O O O O Hf O O O O Hf O O O O O O Hf O Hf O O Hf O O O O Hf Hf Hf Hf Hf O Hf Hf Hf Hf O Hf Hf Hf O Hf O O O O Hf O Hf O O O O O O O O O O Hf O O Hf O Hf O O O P Nb O O O P O O O O O O O Nb O O O P O O P O O Nb O Nb O", "tags": "0010011010001101100100001001101110110010011110000110110111001001011101011112112111121122221212222122122211212111212211221112211122121222112221121111111111111111111111111111", "positions_angstrom": [[9.808, 4.388, 5.99], [6.827, 3.411, 7.784], [9.539, 6.828, 12.134], [0.954, 9.727, 6.438], [6.502, 7.398, 5.442], [1.16, 5.618, 14.579], [2.945, 4.436, 9.068], [2.878, 5.903, 8.346], [8.623, 7.464, 9.736], [0.759, 0.532, 5.452], [5.803, 4.938, 5.994], [9.678, 7.114, 7.446], [4.509, 5.889, 12.012], [4.339, 1.4, 11.883], [9.866, 4.404, 7.605], [5.041, 6.8, 9.712], [9.623, 1.148, 11.907], [4.779, 7.23, 7.279], [6.358, 0.833, 6.426], [8.521, 0.23, 11.157], [8.28, 4.0, 5.596], [10.03, 7.358, 5.882], [0.396, 3.266, 5.497], [7.738, 0.859, 7.324], [6.203, 4.595, 10.228], [0.888, 8.255, 5.756], [6.811, 3.658, 6.188], [0.359, 8.452, 16.578], [2.694, 9.938, 11.373], [4.859, 0.7, 7.142], [0.072, 3.409, 8.649], [3.102, 4.24, 13.358], [5.913, 2.257, 17.58], [3.263, 0.778, 7.576], [5.819, 3.476, 9.111], [2.951, 4.347, 10.647], [3.914, 7.117, 8.622], [10.159, 9.804, 7.46], [5.578, 0.951, 10.931], [6.037, 6.415, 6.637], [4.265, 3.652, 8.603], [10.448, 3.682, 12.5], [5.864, 2.011, 9.741], [1.614, 3.665, 8.534], [3.026, 5.185, 12.052], [0.844, 1.93, 6.302], [7.196, 6.24, 7.796], [6.655, 10.052, 5.444], [10.175, 5.834, 5.316], [1.658, 1.834, 11.638], [8.27, 2.536, 15.936], [2.39, 1.992, 6.865], [3.208, 8.475, 9.148], [2.822, 0.834, 12.262], [7.415, 8.677, 5.839], [8.511, 9.182, 11.595], [10.126, 2.91, 10.06], [3.118, 0.682, 9.16], [9.21, 0.554, 7.971], [8.287, 7.394, 8.214], [0.141, 2.37, 11.612], [6.299, 2.237, 5.581], [8.869, 8.301, 5.194], [3.527, 9.811, 10.01], [10.222, 1.77, 7.502], [7.513, -0.107, 16.288], [7.054, 0.772, 11.553], [5.709, 6.006, 10.949], [7.6, 8.695, 7.481], [8.946, 0.392, 9.542], [2.43, 9.941, 7.106], [8.384, 7.582, 11.347], [6.432, 2.321, 20.998], [9.819, -0.434, 21.1], [0.773, 5.594, 18.986], [6.351, 8.571, 24.93], [9.757, 3.956, 19.477], [7.466, 0.268, 18.956], [2.852, 8.574, 24.932], [2.377, -0.412, 21.24], [3.428, 2.388, 18.412], [2.412, -0.397, 15.583], [8.305, 5.299, 19.414], [4.597, 6.168, 22.927], [1.965, 4.97, 16.924], [6.508, 4.872, 16.637], [4.596, 2.17, 24.504], [9.849, 6.132, 24.889], [1.099, 8.893, 23.118], [2.849, 3.319, 24.941], [4.403, 8.678, 18.383], [6.347, 0.878, 24.874], [0.94, 2.812, 18.575], [2.85, 10.008, 23.398], [1.091, 0.922, 22.919], [6.351, 10.009, 23.402], [4.595, 0.918, 22.918], [6.048, 7.461, 20.357], [9.85, 10.012, 23.404], [9.851, 8.576, 24.936], [10.178, 4.919, 21.23], [4.6, 8.891, 23.113], [8.1, 0.922, 22.922], [4.601, 7.424, 24.508], [2.747, 9.251, 19.44], [7.964, 1.231, 20.779], [1.097, 2.17, 24.509], [4.908, 4.088, 17.712], [6.344, 3.319, 24.931], [1.242, 6.379, 20.894], [7.818, 6.48, 20.842], [1.175, 1.307, 20.948], [8.102, 7.425, 24.509], [9.851, 7.496, 21.496], [6.347, 4.759, 23.408], [2.848, 4.76, 23.414], [4.58, 5.899, 20.528], [9.842, 2.237, 20.827], [1.1, 7.426, 24.514], [9.847, 0.88, 24.879], [4.068, 6.375, 15.394], [1.588, 9.119, 17.422], [4.746, 3.993, 19.724], [9.849, 4.762, 23.415], [8.102, 6.17, 22.926], [5.049, 7.621, 16.808], [0.61, 8.412, 19.688], [6.71, -0.401, 21.307], [8.1, 3.644, 23.121], [8.103, 8.893, 23.116], [2.781, 5.154, 21.288], [2.85, 6.131, 24.885], [6.339, 5.203, 21.357], [2.845, 0.877, 24.869], [1.098, 3.646, 23.126], [6.352, 6.129, 24.879], [6.092, 9.344, 19.578], [1.751, 0.626, 19.022], [4.595, 3.642, 23.116], [8.097, 2.173, 24.508], [9.847, 3.321, 24.941], [4.509, 2.056, 20.559], [2.686, 2.429, 21.189], [1.095, 6.173, 22.931], [4.498, 0.167, 19.799], [2.031, 1.867, 18.095], [7.665, 4.242, 15.293], [3.999, 9.053, 15.822], [9.034, 5.288, 14.332], [0.8, 8.972, 15.113], [7.697, 8.888, 16.509], [2.622, 0.53, 13.8], [9.232, 8.737, 16.802], [7.05, 8.005, 15.466], [6.619, 3.861, 13.987], [9.926, 4.575, 17.254], [5.124, 10.011, 10.27], [6.933, 6.866, 11.564], [0.002, 5.496, 13.186], [0.359, 6.857, 16.839], [6.848, 8.445, 17.747], [8.493, 8.366, 19.748], [0.621, 5.468, 17.441], [2.967, 7.433, 20.313], [1.657, 6.019, 12.049], [9.807, 8.64, 20.461], [8.42, 2.546, 18.792], [3.922, 3.625, 15.994], [3.001, 4.947, 15.161], [4.644, 6.064, 18.183], [7.56, 1.587, 17.444], [1.961, 1.344, 16.65]]}, "run_times": ["melt and quench of 2 cells with the learned potential PET-MAD, 64 runs (172 atoms): 2,159 to 6,848 s each on 4 vCPUs (AMD EPYC, Intel Xeon).", "r²SCAN relaxation, 127 runs (172 atoms): 137 to 785 s each on 16 vCPUs (AMD EPYC, Intel Xeon).", "HSE06 single point, 4 runs (172 atoms): 536 to 922 s each on 16 vCPUs (AMD EPYC, Intel Xeon)."]}